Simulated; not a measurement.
{"formula": "Mg4N2S", "space_group": "Cmcm", "property": "relaxed structure and formation energy", "method": {"name": "r²SCAN", "program": "dft", "known_error": "On compounds other than oxides and halides in our tests, it missed measured formation enthalpies by 0.06 eV per atom and volumes by 1.6% on average. Its competing phases and elements may have used any of our builds. Put on one zero, their energies agreed within 0.13 meV per atom in nine of ten, but about one magnetic run in fifty ended in another state."}, "notes": ["A learned potential took the relaxation's first steps, and DFT finished it. No distortion of lower symmetry was looked for, except any that an order of spins or orbitals brings, so the crystal may be unstable against one.", "The hull is built from a list of measured and predicted phases of these elements, in the same method. Most of those were relaxed by a learned potential and then loosely by DFT, which in a few left the potential's cell as it was.", "A label such as Mg1 counts that element's sites, in the structure's order.", "The formation energy is relative to hcp Mg, N₂ molecules and orthorhombic S₈.", "Our list of phases has no other structure of this formula, so none was compared.", "The gap in r²SCAN is typically 20 to 30% too narrow, by our tests."], "values": {"formation_energy_eV_per_atom": -1.035, "energy_above_hull_meV_per_atom": 103, "cohesive_energy_eV_per_atom": 3.8, "band_gap_eV": 2.0, "gap_is_direct": false, "least_direct_gap_eV": 2.13, "density_g_per_cm3": 2.82, "volume_Å3_per_atom": 13.24, "magnetic_order": "none", "dimensions_of_bonding": 3, "is_polar": false, "nearest_neighbours_Å": {"Mg–N": 2.06, "Mg–S": 2.48}, "neighbours": {"Mg1": "4 N at 2.30 Å and 2 S at 2.90 Å [MgN₄S₂ octahedron]", "Mg2": "2 N at 2.06 Å (135° apart) and 2 S at 2.48 Å [MgN₂S₂, with angles of 82, 107 and 135°]", "Mg3": "3 N (1 at 2.12 and 2 at 2.14 Å), 2 Mg at 2.66 Å and 2 S at 2.67 Å", "N": "6 Mg at 2.06 to 2.30 Å", "S": "8 Mg (2 at 2.48, 4 at 2.67 and 2 at 2.90 Å)"}, "lowest_mixture_of_other_formulas": [{"formula": "Mg3N2", "space_group": "Ia-3", "share_of_atoms": 0.714, "formation_energy_eV_per_atom": -0.922, "structure_is_from": "the Materials Project"}, {"formula": "MgS", "space_group": "Fm-3m", "share_of_atoms": 0.286, "formation_energy_eV_per_atom": -1.677, "structure_is_from": "the Materials Project"}], "energy_above_that_mixture_meV_per_atom": 103}, "structure": {"cell": {"a": 3.268, "b": 10.773, "c": 10.532}, "sites": [["Mg", "4a", 0, 0, 0], ["Mg", "4c", 0, 0.4393, 0.25], ["Mg", "8f", 0, 0.2591, 0.5992], ["N", "8f", 0, 0.3661, 0.0694], ["S", "4c", 0, 0.1123, 0.25]], "relaxed_in": "r²SCAN", "before_relaxation": {"source": "a calculated one from the Alexandria database", "space_group": "Cmcm", "cell": {"a": 3.29, "b": 10.853, "c": 10.641}, "sites": [["Mg", "4a", 0, 0, 0], ["Mg", "4c", 0, 0.439, 0.25], ["Mg", "8f", 0, 0.2592, 0.5996], ["N", "8f", 0, 0.3666, 0.0692], ["S", "4c", 0, 0.1129, 0.25]]}}, "notes_on_the_results": {"notes": ["Through its 4 N and 2 S, Mg1 shares edges with 12 Mg, and corners with 10 Mg (Mg–N/S–Mg 131 to 170°). Through its 2 N and 2 S, Mg2 shares edges with 6 Mg, and corners with 12 Mg (Mg–N/S–Mg 82 to 170°). Through its 3 N and 2 S, Mg3 shares edges with 9 Mg, and corners with 11 Mg (Mg–N/S–Mg 96 to 170°).", "No moments survive from a start with parallel spins.", "The band gap is indirect, from the zone-boundary point k = (0, 1, 0) to Γ. The least direct gap lies at Γ. Here k is in the reciprocal axes of the conventional cell."]}, "run_times": {"relaxation_and_ground_state": ["The learned potential PET-MAD, first guess at the structure, which DFT may not use (14 atoms): 9 s on 4 vCPUs (AMD EPYC).", "r²SCAN single point, 2 runs (14 atoms): 14 s (216 k-points) and 16 s (80 k-points, spin-polarised) on 4 vCPUs (AMD EPYC).", "r²SCAN relaxation (14 atoms, 80 k-points, 5 steps): 13 s on 4 vCPUs (AMD EPYC).", "r²SCAN single point with band energies (14 atoms, 80 k-points, bands at 84 k-points): 9 s on 16 vCPUs (AMD EPYC).", "r²SCAN single point with band energies (14 atoms, 80 k-points, bands at 8 k-points): 9 s on 4 vCPUs (AMD EPYC).", "Together these used 6.5 vCPU-minutes."]}}